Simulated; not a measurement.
{"formula": "SeS", "space_group": "C2", "property": "lattice thermal conductivity", "of": {"temperature_K": 300}, "method": {"name": "harmonic phonons by finite displacements in r²SCAN+rVV10", "program": "Our DFT code for the forces and phonopy 4.13 for the interpolation, with our own scripts for the force constants and sums", "known_error": "In our tests of r²SCAN, 11 of 136 crystals with a measured structure had an imaginary mode, and in 7 crystals whose lowest mode was at 20i to 73i cm⁻¹, VASP's lay within 9 cm⁻¹ of it."}, "notes": ["Wavevectors q are in the reciprocal axes of the conventional cell. After ≡ comes the shortest equivalent one.", "The remaining notes are on the crystal's structure and ground state.", "The gap in r²SCAN+rVV10 is typically 20 to 30% too narrow, by our tests."], "caution": "Some of these results are doubtful; see the notes after them.", "values": {"conductivity_W_per_m_K": null}, "structure": {"cell": {"a": 5.407, "b": 8.288, "c": 4.858, "beta": 94.71}, "sites": [["Se", "4c", 0.1917, 0, 0.4232], ["S", "4c", 0.171, 0.7974, 0.0883]], "relaxed_in": "r²SCAN+rVV10", "starting_structure": "a calculated one from the Alexandria database"}, "ground_state": {"method": "r²SCAN+rVV10", "program": "our DFT code", "energy_above_hull_meV_per_atom": 46, "magnetic_order": "none"}, "notes_on_the_results": {"notes": ["No conductivity was calculated, since the Boltzmann equation needs every phonon to be real.", "There are imaginary modes at 1 of the 9 wavevectors that were calculated. The lowest calculated mode is 32i cm⁻¹ at the zone-boundary point q = (1, 0, 0) ≡ (0, 1, 0). It has 62% of its kinetic energy on Se and 38% on S. S moves furthest. So the crystal would distort at 0 K, unless zero-point motion prevents it. Heat can make such a structure stable, which harmonic phonons can't show."]}, "run_times": {"this_property": ["Our DFT code, r²SCAN+rVV10 single point, 13 runs (4 atoms, 256 k-points): 12 to 17 s each on 4 vCPUs (AMD EPYC), summing to 3.0 min.", "Our DFT code, r²SCAN+rVV10 single point, 66 runs: from 8 s (8 atoms, 128 k-points) to 16 s (16 atoms, 64 k-points) on 16 vCPUs (AMD EPYC), summing to 12 min.", "Our DFT code, r²SCAN DFPT permittivity and Born charges with their ground state (4 atoms, 150 k-points, further k-points of its own for the field's response): 18 s on 16 vCPUs (AMD EPYC).", "phonopy, phonon spectrum and thermal properties from given force constants (4 atoms): 1 s on 4 vCPUs (Intel Xeon).", "phonopy, phonon density of states from given force constants (4 atoms): 1 s on 4 vCPUs (Intel Xeon).", "Together these used 3.4 vCPU-hours."]}}